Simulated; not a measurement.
{"step": "Si–H → bare Si + H in a nearby bond", "site": "a dangling bond on Si, backed by two O and one Si", "place": "1.4 Å into the amorphous SiO₂ from interface 1, strained Si₀.₇₅Ge₀.₂₅(110) under SiO₂", "stack": "SiO₂ on strained Si₀.₇₅Ge₀.₂₅(110)", "series": ["H that leaves one passivated site, to end in a nearby bond (at H123, a dangling bond on Si, backed by two O and one Si) in a stack of SiO₂ on strained Si₀.₇₅Ge₀.₂₅(110), by the charge", "the step X–H → bare X + H in a nearby bond (X is the site's own atom), at the dangling bonds in a stack of SiO₂ on strained Si₀.₇₅Ge₀.₂₅(110)", "X–H → bare X + H in a nearby bond (X is the site's own atom), at the dangling bond that H123 leaves in a stack of SiO₂ on Si(110), and in stacks of the same bonding, by the channel's share of Ge"], "model": "The clean cell has 231 atoms and is 10.9 × 11.5 Å in the plane. It repeats 19 Å of Si₀.₇₅Ge₀.₂₅ and 12 Å of amorphous SiO₂, with no vacuum. In the plane the Si₀.₇₅Ge₀.₂₅ has r²SCAN's lattice constant of Si (a = 5.444 Å). The alloy has its share of Ge in each plane, at random, but its atoms that bond to the film's anions are all Si, and so are those that bear H. Its band edges are those of a 16-atom cell, which in r²SCAN lay within 0.06 eV (about 10% of the gap) of the mean of six random 64-atom ones. The film is one small, fully bonded network of about 2.3 g/cm³, which stands in for the glass. The channel's atoms with one, two and three bonds to O number 10, 1 and 0 at interface 1, and 10, 0 and 0 at interface 2. The cell has the bonds of a model of SiO₂ on Si(110). That is one of 48 networks that were annealed by switching bonds under a model of springs, with six H atoms on chosen sorts of site. The learned potential PET-MAD relaxed the lowest, and r²SCAN chose among eight for a low energy, a clean gap, a small field in the channel and a usual density. The cell was aged until 47 anneals and pushes with PET-MAD proposed nothing that r²SCAN put 0.01 eV lower. r²SCAN then relaxed its atoms and its period. A real interface has many local structures, and this is only one.", "method": "Plane-wave PAW DFT in our DFT code, with waves that fade out about a cutoff of 510 eV and end at 561, the one k-point (¼, ¼, ¼) and 0.01 eV of Gaussian smearing. A model of springs sketched routes for this step, with its possible partners and the sides from which they meet. PET-MAD and another learned potential followed those, and proposed 3 routes. The meta-GGA r²SCAN took a single point at each one's top, and relaxed the ends of each, with all atoms free in a fixed lattice. It ran a climbing-image nudged elastic band of five inner images on 1 of them. The screened hybrid HSE06 then relaxed that route's ends and band again. The values in the double range-separated hybrid HISS are single points on HSE06's structures. The values in the GGA RPBE are single points on r²SCAN's structures. The periodic images of each stage's fitted dipole are removed by this study's own model of layered dielectrics. Every functional's start, top and end were solved with a search for lower electronic states. This is one step at one site of one model, and another mechanism can be lower. The energies have no vibrations, tunnelling or temperature.", "known_errors": "Against 10 measured activation energies of H₂'s reaction with dangling bonds and of the H's loss, with zero-point terms, HSE06 was 0.35 eV off on average (16% of their size). That missed our marks, but beat predicting no change between like cases. The others' mean misses were: HISS 0.36 eV (17%), r²SCAN 0.39 eV (18%). At the Si and Ge of a channel, its barriers counted from H₂ in the gas were on average 0.33 eV too low (21%), and its energies to free an H atom 0.48 eV too high (18%). Some of the measured barriers count from H₂ dissolved in the oxide, which could move that first error by 0.1 eV (6%) either way. Those are all in Si, SiGe, SiC or SiO₂, and no other material's, passivant's or step's energy was checked. In 162 cases drawn at random, a wider search from another seed found a top over 0.1 eV lower in r²SCAN for 11, by up to 1.05 eV (65% of its barrier). In 124 cases, VASP's r²SCAN barrier on the same structures differed by 0.01 eV on average (0.9%).", "notes": ["In HSE06 and r²SCAN H232 ends on Si113 alone, and not midway in a bond.", "In HSE06, HISS, r²SCAN and RPBE the top is lower with more unpaired spins than the path had, and has that state's energy, without a relaxation of its own."], "conventions": "The reaction energy is the end's less the start's. Each is this route's own local minimum, with the reactants or the products side by side, and their lowest form can lie well under it. Atoms keep their numbers in the clean stack, but for added ones and the site's own H, which follow those, and z runs across the layers. Each near atom is given in one periodic image, so a bond may cross the cell's edge. An IAO charge is an atom's charge in our DFT code's intrinsic atomic orbitals.", "bonds_in_HSE06": {"broken": ["Si113–Si122", "Si122–H232"], "formed": ["Si113–H232"]}, "barrier_eV": {"HSE06": 3.13, "HISS": 3.37, "r²SCAN": 2.98, "RPBE": 2.86}, "reverse_barrier_eV": {"HSE06": 0.69, "HISS": 0.72, "r²SCAN": 0.43, "RPBE": 0.54}, "reaction_energy_eV": {"HSE06": 2.44, "HISS": 2.65, "r²SCAN": 2.55, "RPBE": 2.32}, "agreement_of_the_functionals": {"spread_of_the_barrier": "0.51 eV, or 16% of HSE06's barrier", "all_give_the_reaction_energy_one_sign": true}, "paths": {"HSE06": {"note": "These energies are of the electronic state that the band followed. With the atoms unmoved, the search for lower states lowered the top by 0.13 eV. Only the start, top and end were searched.", "distance_along_it_angstrom": [0.0, 1.51, 3.08, 4.34, 5.73, 6.42, 7.49], "uncorrected_energy_eV": [0.0, 1.44, 3.26, 2.97, 2.59, 2.52, 2.44], "lengths_angstrom": {"Si113–Si117": [2.34, 2.35, 2.34, 2.57, 2.34, 2.34, 2.33], "Si113–Si122": [2.34, 2.21, 2.37, 2.56, 3.08, 3.66, 4.25], "Si113–H232": [3.05, 2.05, 1.58, 1.6, 1.51, 1.51, 1.51], "Si117–H232": [3.75, 2.77, 2.27, 1.69, 2.5, 2.7, 2.7], "Si122–H232": [1.47, 1.71, 2.97, 3.48, 4.47, 5.09, 5.73]}}, "r²SCAN": {"note": "These energies are of the electronic state that the band followed. With the atoms unmoved, the search for lower states lowered the top by 0.11 eV. Only the start, top and end were searched.", "distance_along_it_angstrom": [0.0, 1.47, 2.99, 4.17, 5.26, 6.15, 7.23], "uncorrected_energy_eV": [0.0, 1.3, 3.09, 2.9, 2.77, 2.62, 2.55], "lengths_angstrom": {"Si113–Si117": [2.34, 2.36, 2.34, 2.51, 2.36, 2.34, 2.34], "Si113–Si122": [2.34, 2.22, 2.36, 2.53, 2.86, 3.53, 4.22], "Si113–H232": [3.05, 2.11, 1.59, 1.6, 1.52, 1.5, 1.51], "Si117–H232": [3.74, 2.76, 2.26, 1.74, 2.33, 2.68, 2.67], "Si122–H232": [1.48, 1.68, 2.91, 3.42, 4.18, 4.95, 5.68]}}}, "hydrogen's_vibrations_in_r²SCAN": {"moving_atoms_with_all_others_held": ["H232"], "harmonic_modes_per_cm": {"start": [753, 837, 2220], "top": [431, 593, 1667], "end": [774, 816, 2003]}, "note": "The top's unstable mode needs atoms that are held here, so it isn't among these, and the top's zero-point term keeps a mode too many.", "zero_point_energy_to_add_eV": {"barrier": {"H": -0.069, "D": -0.049}, "reverse_barrier": {"H": -0.056, "D": -0.04}, "reaction_energy": {"H": -0.013, "D": -0.01}}}, "rates": {"about": "Estimates as (kT/h) exp(−barrier/kT), with any zero-point term above, and with no entropy or tunnelling. They are for atoms that already lie as at that end, so the supply of a reactant isn't in them. A barrier under 0.15 eV has none, nor has a path with no top between its ends, or an end that is held or that lies over a dip. The isotope ratio is from the harmonic partition functions of the modes above. An error of 0.1 eV is a factor of 18 at 125 °C, and of 6 at 400 °C.", "forward at 125 °C": {"log10_per_second": {"HSE06": -25.8, "HISS": -28.9, "r²SCAN": -23.9, "RPBE": -22.4}, "spread_in_decades": 6.5, "rate_over_that_with_D_for_every_moving_H": 1.6}, "forward at 400 °C": {"log10_per_second": {"HSE06": -9.8, "HISS": -11.6, "r²SCAN": -8.6, "RPBE": -7.7}, "spread_in_decades": 3.9, "rate_over_that_with_D_for_every_moving_H": 1.2}, "reverse at 125 °C": {"log10_per_second": {"HSE06": 4.9, "HISS": 4.5, "r²SCAN": 8.2, "RPBE": 6.8}, "spread_in_decades": 3.7, "rate_over_that_with_D_for_every_moving_H": 1.4}, "reverse at 400 °C": {"log10_per_second": {"HSE06": 8.4, "HISS": 8.2, "r²SCAN": 10.3, "RPBE": 9.5}, "spread_in_decades": 2.1, "rate_over_that_with_D_for_every_moving_H": 1.2}}, "electrons_in_HSE06": {"gap of Si₀.₇₅Ge₀.₂₅, eV": 0.9, "start": {"iao_charges": {"H232": -0.16, "Si122": 1.2, "Si113": -0.2, "Si117": 0.55}}, "top": {"iao_charges": {"H232": -0.06, "Si122": 1.03, "Si113": -0.08, "Si117": 0.58}, "hirshfeld_spins": {"Si122": -0.45, "H232": 0.1, "Si117": 0.09, "Ge105": 0.08}, "localised orbitals over the valence edge of Si₀.₇₅Ge₀.₂₅": [{"eV": -0.31, "spin": "down", "filling": 1.0, "largest_shares": {"Si122": 0.19, "Si113": 0.08, "Ge105": 0.05}}, {"eV": 0.02, "spin": "up", "filling": 1.0, "largest_shares": {"Ge105": 0.15, "H232": 0.11, "Si113": 0.08, "Si117": 0.08}}, {"eV": 0.96, "spin": "down", "filling": 0.0, "largest_shares": {"H232": 0.12, "Si113": 0.1, "Si117": 0.09, "Si118": 0.08}}]}, "end": {"iao_charges": {"H232": -0.12, "Si122": 0.95, "Si113": 0.02, "Si117": 0.56}}}, "ends_in_HSE06": {"start": [{"atom": "H232", "bonds_angstrom": {"Si122": 1.474}}, {"atom": "Si122", "bonds_angstrom": {"H232": 1.474, "O228": 1.619, "O189": 1.628, "Si113": 2.335}, "bond_angles_degrees": [104.0, 107.0, 107.2, 111.7, 112.7, 113.6]}, {"atom": "Si113", "bonds_angstrom": {"Si122": 2.335, "Si117": 2.343, "Si118": 2.358, "Ge105": 2.431}, "bond_angles_degrees": [99.6, 99.9, 103.9, 108.0, 118.6, 128.0]}, {"atom": "Si117", "bonds_angstrom": {"O205": 1.651, "Si119": 2.34, "Si113": 2.343, "Ge106": 2.353}, "bond_angles_degrees": [99.5, 107.2, 108.7, 108.7, 115.7, 117.0]}], "end": [{"atom": "H232", "bonds_angstrom": {"Si113": 1.511}}, {"atom": "Si122", "bonds_angstrom": {"O189": 1.641, "O228": 1.65}, "bond_angles_degrees": [103.7]}, {"atom": "Si113", "bonds_angstrom": {"H232": 1.511, "Si117": 2.334, "Si118": 2.336, "Ge105": 2.402}, "bond_angles_degrees": [84.9, 86.3, 86.9, 112.8, 118.4, 127.4]}, {"atom": "Si117", "bonds_angstrom": {"O205": 1.644, "Si119": 2.317, "Si113": 2.334, "Ge106": 2.37}, "bond_angles_degrees": [93.3, 101.0, 109.5, 113.7, 116.8, 123.5]}]}, "near_atoms_in_HSE06_angstrom": {"start": {"H232": [1.0, 0.03, 2.62], "Si113": [1.8, 0.05, -0.32], "Si117": [0.66, -1.98, -0.52], "Si118": [0.55, 2.05, -0.4], "O193": [-0.32, 2.2, 0.99], "O205": [-0.25, -2.43, 0.78], "Si122": [2.32, 0.01, 1.95], "Si108": [-2.17, 0.1, -2.18], "Ge106": [-0.78, -1.87, -2.38], "Si107": [-0.78, 1.99, -2.31], "Ge105": [3.34, 0.05, -2.21], "O228": [3.11, 1.34, 2.41], "O189": [3.06, -1.36, 2.42], "Si137": [-0.89, -3.8, 1.36], "O175": [-1.86, -0.7, 3.73], "Si119": [2.23, -3.72, -0.51], "Si94": [0.63, 1.94, -4.2], "Si90": [0.68, -1.86, -4.27], "Si95": [2.01, 0.06, -4.22], "O202": [0.32, -1.76, 4.44], "O186": [3.08, -3.58, 0.91], "Si130": [-0.75, -0.65, 4.92], "Si157": [3.95, -2.59, 1.86], "Si154": [3.8, 2.74, 2.0], "O163": [-0.43, 0.94, 5.1], "O161": [-0.21, -5.17, 0.82], "O226": [5.15, -1.96, 0.99], "Si112": [0.82, -5.59, -0.4], "H129": [2.43, 1.27, 6.26]}, "top, those over 0.1 Å from the start": {"H232": [0.0, 0.0, 0.0], "Si113": [1.56, 0.05, -0.25], "Si117": [0.7, -2.11, -0.49], "Si118": [0.58, 2.18, -0.38], "O193": [-0.3, 2.38, 0.99], "Si122": [2.15, 0.0, 2.05], "Ge105": [3.23, 0.04, -2.24]}, "end, those over 0.1 Å from the start": {"H232": [0.74, 0.1, -2.11], "Si113": [1.55, 0.09, -0.84], "Si118": [0.56, 2.15, -0.34], "O193": [-0.26, 2.22, 1.08], "O205": [-0.21, -2.44, 0.87], "Si122": [2.8, 0.07, 3.23], "Ge105": [3.46, 0.07, -2.3], "O228": [3.04, 1.29, 2.14], "O189": [3.05, -1.29, 2.34], "H129": [2.58, 1.29, 5.7]}}, "run_times": ["r²SCAN relaxation in our DFT code (231 atoms): 51 s on 16 vCPUs (AMD EPYC).", "r²SCAN single point with a search for lower states in our DFT code, 5 runs (231 atoms): 155 to 945 s each on 16 vCPUs (AMD EPYC, Intel Xeon).", "sketches of the reaction's routes from a model of springs: 3 s on 2 vCPUs (AMD EPYC).", "searches for saddles and their ends with a learned potential, and not DFT (231 atoms): 23 s on one shared H100.", "r²SCAN single point in our DFT code, 3 runs (231 atoms): 45 to 88 s each on 16 vCPUs (AMD EPYC, AMD EPYC 9755, Intel Xeon).", "r²SCAN relaxation of a reaction's end in our DFT code, 6 runs (231 atoms): 96 to 209 s each on 16 vCPUs (AMD EPYC, Intel Xeon, Intel Xeon 6975P-C).", "search of the reaction's routes with the learned potential PET-MAD (231 atoms): 657 s on 16 vCPUs (AMD EPYC).", "r²SCAN elastic band in our DFT code (231 atoms): 1,203 s on 16 vCPUs (Intel Xeon).", "HSE06 relaxation in our DFT code (231 atoms): 279 s on 16 vCPUs (AMD EPYC).", "HSE06 single point with a search for lower states in our DFT code (231 atoms): 31 s on one H200.", "HSE06 relaxation of a reaction's end in our DFT code, 2 runs (231 atoms): 246 to 247 s each on 16 vCPUs (Intel Xeon).", "HSE06 elastic band in our DFT code (231 atoms): 3,216 s on 32 vCPUs (Intel Xeon).", "HSE06 single point with a search for lower states in our DFT code, 4 runs (231 atoms): 33 to 74 s each on one H100.", "HISS single point with a search for lower states in our DFT code, 4 runs (231 atoms): 48 to 90 s each on one H100.", "HISS single point with a search for lower states in our DFT code (231 atoms): 48 s on one H200.", "RPBE single point with a search for lower states in our DFT code, 5 runs (231 atoms): 81 to 701 s each on 16 vCPUs (AMD EPYC, Intel Xeon).", "r²SCAN displacements of hydrogen in our DFT code, 3 runs (231 atoms): 244 to 340 s each on 16 vCPUs (AMD EPYC 9755, Intel Xeon)."]}